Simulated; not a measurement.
{"formula": "YZrGe", "space_group": "I4/mmm", "property": "magnetic moments under pressure", "method": {"name": "r²SCAN, from cells of slightly less and more volume with the shape and atoms relaxed, at 0 K", "program": "dft", "known_error": "In our tests of r²SCAN on three strongly magnetic metals, the net moment's fall with pressure was within 12% of the measured one in two of them, but three times too small in YFe₂, and in 29 crystals whose d ln m/d ln V was 1 or more, another meta-GGA found no magnetic order in half, and typically differed by a factor of two in the rest."}, "caution": "Some of these results are doubtful; see the notes after them.", "structure": {"cell": {"a": 4.151, "c": 15.996}, "sites": [["Y", "4e", 0, 0, 0.178], ["Zr", "4c", 0, 0.5, 0], ["Ge", "4e", 0, 0, 0.3707]], "relaxed_in": "r²SCAN", "starting_structure": "a calculated one, made by putting other elements into a structure from the Materials Project or the Crystallography Open Database and relaxing it with the learned potential PET-OMat"}, "values": {"log_moment_slope_with_log_volume": null, "hydrostatic_bulk_modulus_GPa": 81.6}, "ground_state": {"method": "r²SCAN", "program": "dft", "energy_above_hull_meV_per_atom": 27, "magnetic_order": "ferromagnetic"}, "notes_on_the_results": {"notes": ["With 2% less and more volume (steps of 0.02 in ln V), and the shape and atoms relaxed, in the same magnetic order, the pressure changes by +1.75 and −1.51 GPa, which is a bulk modulus of 81.6 GPa. Each 1% of volume changes a by 0.40% and c by 0.20%.", "The integral of the spin density's size, which is 0.28 μB per atom, changes by −8.04% when squeezed and by +14.61% when stretched. Those make no single slope, as where the spin state changes. The squeezed side alone gives a d ln m/d ln V of 4.02 and the stretched side 7.30, and neither counts as a result.", "The remaining notes are on the crystal's structure and ground state.", "Another structure of this formula, one built by analogy with a form of YTiGe, in space group P4/nmm, lies 18 meV per atom below the crystal.", "DFT often gives a metal weak moments that the real one lacks, so this one's may not be real."]}, "run_times": {"this_property": ["r²SCAN relaxation in a fixed cell, 7 runs (6 atoms, 800 k-points, spin-polarised): from 11 s to 32 s (both of those: 3 steps) on 16 vCPUs, summing to 2.2 min."]}}